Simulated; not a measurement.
{"series": "Core levels of the products of the adsorption of the compounds MF3 on bare InP(110)", "what_changes": "the central atom M", "about": "These values are gathered from the members' own records, and the series may have further members that aren't given here. A pair of members is compared in the methods that have both. The methods disagree on it if two put it in opposite orders, each by more than any stated margin, and it's otherwise too close to tell if one is within that margin. Signs are counted likewise. A percentage is null where the mean size is within the margin. Agreement between methods doesn't show that they're right.", "quantities": [{"quantity": "F 1s binding energy from the clean face's vacuum level, in eV", "methods_and_checks": ["Plane-wave PAW DFT in VASP 6.6.1, as the difference of total energies with and without a core hole, corrected on a surface for the hole's periodic images. Each functional takes the same structure, which r²SCAN+rVV10 in our DFT code relaxed, mostly from a learned potential's proposal. Each element's binding energies are tied to one measured line, so the functionals' agreement on their size shows little, and it's their changes between members that test them. The runs have a frozen core, and on our test molecules r²SCAN's 2p shifts of Al, Si, P and S were on average 6 to 7% larger than all-electron PySCF's, by up to 0.6 eV, and some metals' were off by as large a share or more. A small shift whose initial- and final-state parts nearly cancel can be off by a larger one. A member with unlike atoms of an element gives the sort that its note names. Unless the quantity names an element, that atom can be of another element from one member to the next, as the one that binds comes first. Outside metals each face has its own zero, its vacuum level, so a change of binding energy between faces includes that of their potentials, and spectra wouldn't show it as it stands. Members can differ in their site and coverage, and their own records have the known errors."], "members": [{"member": "NF3", "note": "1s of F, bonded to P of the surface; its sort is unchecked against measurements", "r²SCAN": 691.01, "HSE06": 690.87, "PBEsol": 690.87}, {"member": "ClF3", "note": "1s of F, bonded to 2 In of the surface; its sort is unchecked against measurements", "r²SCAN": 689.02, "HSE06": 688.86, "PBEsol": 688.9}], "agreement": {"margin": 0.1, "all methods": {"on_each_member's_sign": {"agree": 2, "disagree": 0}, "on_each_pair's_order": {"agree": 1, "disagree": 0}}, "HSE06 against r²SCAN": {"on_each_member's_sign": {"agree": 2, "disagree": 0}, "on_each_pair's_order": {"agree": 1, "disagree": 0}, "mean_difference": -0.15, "mean_absolute_difference_as_percent_of_the_mean_size": 0.0, "mean_absolute_difference_in_changes_between_members_as_percent_of_their_mean_size": 1.0}, "PBEsol against r²SCAN": {"on_each_member's_sign": {"agree": 2, "disagree": 0}, "on_each_pair's_order": {"agree": 1, "disagree": 0}, "mean_difference": -0.13, "mean_absolute_difference_as_percent_of_the_mean_size": 0.0, "mean_absolute_difference_in_changes_between_members_as_percent_of_their_mean_size": 1.0}}}, {"quantity": "shift of the named atom's line from the free molecule's, in eV", "methods_and_checks": ["Plane-wave PAW DFT in VASP 6.6.1, as the difference of total energies with and without a core hole, corrected on a surface for the hole's periodic images. Each functional takes the same structure, which r²SCAN+rVV10 in our DFT code relaxed, mostly from a learned potential's proposal. Each element's binding energies are tied to one measured line, so the functionals' agreement on their size shows little, and it's their changes between members that test them. The runs have a frozen core, and on our test molecules r²SCAN's 2p shifts of Al, Si, P and S were on average 6 to 7% larger than all-electron PySCF's, by up to 0.6 eV, and some metals' were off by as large a share or more. A small shift whose initial- and final-state parts nearly cancel can be off by a larger one. A member with unlike atoms of an element gives the sort that its note names. Unless the quantity names an element, that atom can be of another element from one member to the next, as the one that binds comes first. Outside metals each face has its own zero, its vacuum level, so a change of binding energy between faces includes that of their potentials, and spectra wouldn't show it as it stands. Members can differ in their site and coverage, and their own records have the known errors."], "members": [{"member": "NF3", "note": "1s of F, bonded to P of the surface; counted from free NF3's F bonded to N; its sort is unchecked against measurements", "r²SCAN": -3.79, "HSE06": -3.99, "PBEsol": -3.9}, {"member": "ClF3", "note": "2p3/2 of Cl, bonded to P and In of the surface; counted from free ClF3's Cl bonded to 3 F; its sort is unchecked against measurements", "r²SCAN": -7.88, "HSE06": -8.26, "PBEsol": -7.76}], "agreement": {"margin": 0.1, "all methods": {"on_each_member's_sign": {"agree": 2, "disagree": 0}, "on_each_pair's_order": {"agree": 1, "disagree": 0}}, "HSE06 against r²SCAN": {"on_each_member's_sign": {"agree": 2, "disagree": 0}, "on_each_pair's_order": {"agree": 1, "disagree": 0}, "mean_difference": -0.29, "mean_absolute_difference_as_percent_of_the_mean_size": 5.0, "mean_absolute_difference_in_changes_between_members_as_percent_of_their_mean_size": 4.4}, "PBEsol against r²SCAN": {"on_each_member's_sign": {"agree": 2, "disagree": 0}, "on_each_pair's_order": {"agree": 1, "disagree": 0}, "mean_difference": 0.005, "mean_absolute_difference_as_percent_of_the_mean_size": 2.0, "mean_absolute_difference_in_changes_between_members_as_percent_of_their_mean_size": 5.6}}}, {"quantity": "shift from the substrate's own line, of a surface atom that the species has changed, in eV", "methods_and_checks": ["Plane-wave PAW DFT in VASP 6.6.1, as the difference of total energies with and without a core hole, corrected on a surface for the hole's periodic images. Each functional takes the same structure, which r²SCAN+rVV10 in our DFT code relaxed, mostly from a learned potential's proposal. Each element's binding energies are tied to one measured line, so the functionals' agreement on their size shows little, and it's their changes between members that test them. The runs have a frozen core, and on our test molecules r²SCAN's 2p shifts of Al, Si, P and S were on average 6 to 7% larger than all-electron PySCF's, by up to 0.6 eV, and some metals' were off by as large a share or more. A small shift whose initial- and final-state parts nearly cancel can be off by a larger one. A member with unlike atoms of an element gives the sort that its note names. Unless the quantity names an element, that atom can be of another element from one member to the next, as the one that binds comes first. Outside metals each face has its own zero, its vacuum level, so a change of binding energy between faces includes that of their potentials, and spectra wouldn't show it as it stands. Members can differ in their site and coverage, and their own records have the known errors."], "members": [{"member": "NF3", "note": "2p3/2 of surface P bonded to 2 F and N of the species; its sort is unchecked against measurements", "r²SCAN": 4.39, "HSE06": 4.5, "PBEsol": 3.98}, {"member": "ClF3", "note": "3d5/2 of surface In bonded to 2 P, and to F and Cl of the species; its sort is unchecked against measurements", "r²SCAN": 0.69, "HSE06": 0.72, "PBEsol": 0.59}], "agreement": {"margin": 0.1, "all methods": {"on_each_member's_sign": {"agree": 2, "disagree": 0}, "on_each_pair's_order": {"agree": 1, "disagree": 0}}, "HSE06 against r²SCAN": {"on_each_member's_sign": {"agree": 2, "disagree": 0}, "on_each_pair's_order": {"agree": 1, "disagree": 0}, "mean_difference": 0.07, "mean_absolute_difference_as_percent_of_the_mean_size": 2.8, "mean_absolute_difference_in_changes_between_members_as_percent_of_their_mean_size": 2.2}, "PBEsol against r²SCAN": {"on_each_member's_sign": {"agree": 2, "disagree": 0}, "on_each_pair's_order": {"agree": 1, "disagree": 0}, "mean_difference": -0.255, "mean_absolute_difference_as_percent_of_the_mean_size": 10.0, "mean_absolute_difference_in_changes_between_members_as_percent_of_their_mean_size": 8.4}}}]}